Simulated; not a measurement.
{"formula": "CaMoO4", "space_group": "I4_1/a", "property": "the electronic and static permittivities, Born charges and optical vibrations at Γ", "method": {"name": "the dielectric response, starting from the crystal as relaxed in PBE0", "program": "our DFT code", "run_in": "PBE0", "as_run": ["Our DFT code calculated the response to a field and the vibrations at Γ by perturbation theory in PBE0, for the relaxed crystal. The force constants come from a coarser k-mesh than usual, and are corrected by the change that r²SCAN shows between the two."], "by_quantity": ["birefringence: PBE0, of the electrons alone, at long wavelengths; in size", "refractive index: PBE0, of the electrons alone, at long wavelengths"], "in_general": "Perturbation theory gives the electronic permittivity and, except in most magnets, the Born charges. Where it can't take the ground state's functional, another stands in. Harmonic vibrations give the ions' part. Against measurements, r²SCAN's electronic permittivity was typically 5% off (HSE06's 2%), at worst 31% high or 66% low, and the top frequency 3%. Across 120 crystals, r²SCAN's static permittivity was typically 4% off below 20, and 21% above. Our DFT code gives the electrons' response and force constants. A repeat uses VASP. Our own scripts take slopes where runs give only forces or Berry phases, impose symmetry and sum rules, find the modes, and apply Gonze and Lee's formulas."}, "notes": ["Our DFT code calculated the response to a field and the vibrations at Γ by perturbation theory in PBE0, for the relaxed crystal. The force constants come from a coarser k-mesh than usual, and are corrected by the change that r²SCAN shows between the two."], "structure": {"origin_choice": 2, "cell": {"a": 5.237, "c": 11.452}, "sites": [["Ca", "4a", 0, 0.25, 0.125], ["Mo", "4b", 0, 0.25, 0.625], ["O", "16f", 0.1464, 0.0083, 0.7086]], "relaxed_in": "PBE0", "starting_structure": "a measured one from the Crystallography Open Database"}, "values": {"electronic_permittivity": 3.48, "static_permittivity": 11.1, "refractive_index": 1.866, "birefringence": 0.0, "lowest_optical_vibration_at_Γ_in_cm⁻¹": 115, "highest_vibration_at_Γ_without_the_longitudinal_shift_in_cm⁻¹": 928, "highest_vibration_at_Γ_with_the_longitudinal_shift_in_cm⁻¹": 944}, "notes_on_the_results": {"notes": ["Electronic permittivity ε∞, with the ions held: 3.48 in the plane of a and b and 3.48 along c, with a mean of 3.48. Well below the gap and above the vibrations, the mean gives a refractive index of 1.866, and the birefringence is 0.000.", "Born charges in e, as means over directions: Ca +2.85, Mo +4.64, O −1.87 (principal values −3.38, −1.19 and −1.04).", "Static permittivity, with the ions free and the cell held: 11.7 in the plane of a and b and 9.67 along c, with a mean of 11.1. Of the 7.57 that the ions add to the mean, 3.78 comes from the vibration at 190 cm⁻¹ (kinetic energy 78% Ca and 12% Mo), 0.84 from that at 256 cm⁻¹ (84% O and 11% Mo) and 0.79 from that at 180 cm⁻¹ (74% Ca and 21% Mo). The lowest vibration that adds 0.1 or more is at 153 cm⁻¹ (97% O), and adds 0.55. The polar vibrations' mean frequency, weighted by what each adds and taken over inverse squares, is 210 cm⁻¹.", "Optical vibrations at Γ, without the longitudinal shift, run from 115 to 928 cm⁻¹, and number 33. The lowest one's kinetic energy is 73% Mo and 25% O, and the highest one's 100% O. With the field that a long polar wave brings, the highest frequency in any direction is 944 cm⁻¹, and that vibration's kinetic energy is 78% O and 21% Mo."]}, "run_times": {"this_calculation": ["Our DFT code, PBE0 DFPT Γ-point phonons with their ground state (12 atoms, 32 k-points): 15 min on 16 vCPUs (Intel Xeon).", "Our DFT code, r²SCAN DFPT Γ-point phonons with their ground state, 2 runs (12 atoms): 31 s (32 k-points) and 60 s (75 k-points) on 16 vCPUs (Intel Xeon).", "Our DFT code, PBE0 single point (12 atoms, 16 k-points): 10 s on 16 vCPUs (Intel Xeon).", "Our DFT code, PBE0 DFPT permittivity and Born charges with their ground state (12 atoms, 16 k-points): 46 s on 16 vCPUs (Intel Xeon).", "Together these used 4.6 vCPU-hours."]}}